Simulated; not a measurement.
{"formula": "ScFe2Ga", "space_group": "Pmma", "property": "Bader charges", "method": {"name": "r²SCAN, with Bader's analysis of the density", "program": "our DFT code", "known_error": "In our tests on over 100 crystals, our DFT code's and VASP's mean charges of an element differed by 0.01 e in the median, and by about 0.3 e at most, in perchlorates, where our DFT code's match a calculation with all the electrons."}, "notes": ["Sites are numbered by element in the order of the structure's list, and are given only where an element's atoms differ by 0.05 e or more.", "A Bader charge is not an oxidation state: in a salt it's usually smaller, and in an alloy it also counts how the atoms share the space.", "Our own script averages the atoms' charges, and gives any maximum of the density on a bond between two like atoms of a non-metal or metalloid to those atoms.", "Electrons between the atoms, as in an electride, count as an atom's unless the density has a maximum there.", "The remaining notes are on the crystal's structure and ground state.", "r²SCAN puts the magnetic metals Cr, Fe and Co too low in energy beside many of their compounds, so one that has been made can seem unstable, most of all where that element is among its competing phases.", "r²SCAN can give a metal moments that are too large, or that the real one lacks, and can choose the wrong order."], "caution": "The crystal's structure or ground state is in some doubt; see the notes after the results.", "values": {"mean_charges_e": {"Sc": 1.51, "Fe": -0.36, "Ga": -0.79}, "charges_of_unlike_sites_e": {"Fe1": -0.26, "Fe2": -0.45}, "mean_basin_volumes_Å3": {"Sc": 11.9, "Fe": 14.1, "Ga": 21.7}}, "structure": {"cell": {"a": 4.832, "b": 3.948, "c": 6.479}, "sites": [["Sc", "2e", 0.25, 0, 0.3127], ["Fe", "2b", 0, 0.5, 0], ["Fe", "2e", 0.25, 0, 0.8921], ["Ga", "2f", 0.25, 0.5, 0.6495]], "relaxed_in": "r²SCAN", "starting_structure": "a calculated one from the Alexandria database"}, "ground_state": {"method": "r²SCAN", "program": "our DFT code", "energy_above_hull_meV_per_atom": 70, "magnetic_order": "ferromagnetic", "kind_of_order_is_decided_in_this_method": false}, "notes_on_the_results": {"notes": ["The remaining notes are on the crystal's structure and ground state.", "The magnetic order is undecided, since the lowest states are too close to rank with confidence."]}, "run_times": {"this_property": ["Our DFT code, r²SCAN single point with Bader charges (8 atoms, 756 k-points, spin-polarised): 42 s on 16 vCPUs (AMD EPYC)."]}}